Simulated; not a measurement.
{"formula": "Rb2NiWS4", "space_group": "Fddd", "property": "spin–orbit splittings at the band edges", "method": {"name": "r²SCAN with spin–orbit coupling", "program": "dft", "known_error": "In our tests on 11 semiconductors with no atom heavier than tellurium, r²SCAN's split-off energies were typically 5% under the measured ones (in Carrier and Wei, arXiv:cond-mat/0403409), while its gaps are usually too narrow, and its spin splittings have had only one test against measurement (Sakano et al., arXiv:1205.3005)."}, "notes": ["The bands, and so the gap, were made self-consistent with spin–orbit coupling, with no atom moved.", "The crystal has an inversion, which with time reversal keeps every level twofold, so no band's spins are split.", "Coordinates of k are in the reciprocal axes of the conventional cell."], "caution": "The crystal's structure or ground state is in some doubt; see the notes after the results.", "values": {"r²SCAN_gap_without_the_coupling_eV": 0.85, "r²SCAN_gap_with_the_coupling_eV": 0.85, "valence_top_at": "near k = (0.4, 0.98, 0.98)", "conduction_bottom_at": "Γ", "valence_spin_splitting_meV": 0, "valence_spin_splitting_coefficient_α_eV_Å": 0, "conduction_spin_splitting_meV": 0, "conduction_spin_splitting_coefficient_α_eV_Å": 0}, "structure": {"origin_choice": 2, "cell": {"a": 5.319, "b": 13.351, "c": 23.355}, "sites": [["Rb", "16g", 0.125, 0.125, 0.3016], ["Ni", "8a", 0.125, 0.125, 0.125], ["W", "8b", 0.125, 0.125, 0.625], ["S", "32h", 0.1246, 0.2784, 0.8214]], "relaxed_in": "r²SCAN+rVV10", "starting_structure": "a calculated one from the Alexandria database"}, "ground_state": {"method": "r²SCAN+rVV10", "program": "dft", "energy_above_hull_meV_per_atom": 0, "magnetic_order": "none"}, "notes_on_the_results": {"notes": ["Without the coupling, neither edge is a threefold level that lies clear of the other bands, so no split-off energy is given.", "The remaining notes are on the crystal's structure and ground state.", "At its size, the gap in r²SCAN+rVV10 is typically 20 to 40% too narrow, by our tests, and can be under half the real one."]}, "run_times": {"this_property": ["r²SCAN single point (16 atoms, 20 k-points): 7 s on 4 vCPUs (AMD EPYC).", "r²SCAN single point (16 atoms, 160 k-points): 11 s on 16 vCPUs (AMD EPYC).", "r²SCAN single point with band energies (16 atoms, 81 k-points, bands at 74 k-points): 13 s on 16 vCPUs (Intel Xeon).", "r²SCAN single point with band energies (16 atoms, 81 k-points, bands at 10 k-points): 37 s on 4 vCPUs (Intel Xeon).", "r²SCAN+SOC single point with band energies (16 atoms, 40 k-points, with a search for the band edges over many further k-points): 17 s on 16 vCPUs (AMD EPYC).", "Together these used 14 vCPU-minutes."]}}